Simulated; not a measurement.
{"material": "amorphous Ta₇₂Si₂₈ oxide", "family": "amorphous high-κ oxides", "design": {"base": "Ta", "second": "Si", "second_percent": 28, "third": null, "third_percent": 0, "fourth": null, "fourth_percent": 0, "nitrogen": 0}, "nominal_atomic_percent": {"O": 70.24, "Si": 8.33, "Ta": 21.43}, "method": "The learned potential PET-MAD-S 1.6 cooled 6 melts of about 102 atoms (starting temperature 4300 to 4500 K) at 95 to 99 K/ps, with its pressure corrected to DFT's, to 45% of their starting temperature, and then to 300 K in a few ps. r²SCAN+rVV10 then relaxed each glass's atoms and volume at 0 K. Springs kept the hot anions from pairing. So fast a quench leaves more disorder than a real glass has, and the composition may really crystallise or unmix. VASP then calculated the cells in r²SCAN+rVV10 at one k-point, without spin. A cell counts as relaxed if no force is over 0.15 eV/Å. A learned potential proposes how the ions follow a strain or a field, and directions in which it slides are pinned. That can leave one cell's modulus a fifth too high. The moduli are Voigt's averages, an upper bound. Neighbours are counted within 1.32 times the cation's usual distance to its three nearest anions, and their means are over the cations. The mean bond length averages each kind of bond's median. The formation energy is from the elements' crystals and molecules, whose runs had their own cutoff and k-meshes, with no correction. The electrons' responses are plain r²SCAN's. The spectrum is of independent electrons on a finer mesh, with the empty bands raised by HSE06's shift. Tauc's line is fitted where α is 30,000 to 200,000 per cm, and no gap is given where it ends well below the cells' lowest transitions. The index is at 633 nm, from ε∞ in a finite field, with that spectrum's dispersion.", "check_against_measurements": {"summary": "Against measurements on dense films and bulk glasses of oxides and oxynitrides, this method's mean error, and its root-mean-square error in a change, were: density 1% low and 5% (45 cases); Young's modulus 18% low and 21% (29 cases); index 1% high and 3% (34 cases); dielectric constant κ 3% low and 37% (76 cases); Tauc gap 13% low and 23% (31 cases, and 1 with no value). Over amorphous materials of all sorts, they were 1% high and 2% for 50 bond lengths, and 1% high and 13% for 53 coordination numbers. No formation energy or thermal conductivity was compared.", "properties": {"density": {"bar": "met", "least_change_taken_as_resolved": "12%"}, "Young's modulus": {"bar": "missed, with an error in a change of 21% (23% among films), against a bar of 11% and 64% for predicting no change", "least_change_taken_as_resolved": "26%"}, "refractive index": {"bar": "missed, with an error in a change of 4.1% among films, against a bar of 3.5% and 19% for predicting no change", "least_change_taken_as_resolved": "7%"}, "dielectric constant κ": {"bar": "missed, with an error in a change of 37% (45% among films), against a bar of 15% and 90% for predicting no change", "least_change_taken_as_resolved": "57%"}, "Tauc gap": {"bar": "missed, with an error in a change of 23%, against a bar of 9% and 39% for predicting no change", "least_change_taken_as_resolved": "26%"}, "mean bond length": {"bar": "missed, with an error in a change of 2.7% among films, against a bar of 2% and 22% for predicting no change", "least_change_taken_as_resolved": "4%"}, "mean coordination number": {"bar": "missed, with an error in a change of 13% (15% among films), against a bar of 10% and 69% for predicting no change", "least_change_taken_as_resolved": "17%"}}}, "density_g_per_cm3": {"mean": 5.972, "standard_error": 0.03, "cells": 6}, "youngs_modulus_gpa": {"mean": 79.695, "standard_error": 6.226, "cells": 6}, "refractive_index": {"mean": 1.914, "standard_error": 0.007, "cells": 4}, "static_dielectric_constant": {"mean": 12.363, "standard_error": 0.314, "cells": 4}, "tauc_gap_ev": {"mean": 4.941, "standard_error": 0.04, "cells": 4}, "mean_coordination": {"mean": 5.104, "standard_error": 0.043, "cells": 6}, "mean_bond_length_angstrom": {"mean": 1.871, "standard_error": 0.003, "cells": 6}, "formation_energy_ev_per_atom": {"mean": -2.994, "standard_error": 0.005, "cells": 6}, "reuss_lower_bound_on_youngs_modulus_gpa": 71.114, "neighbours": {"O": {"Si": {"number": 0.475, "median_distance_angstrom": 1.623}, "Ta": {"number": 1.688, "median_distance_angstrom": 1.941}}, "Si": {"O": {"number": 4.02, "median_distance_angstrom": 1.623}}, "Ta": {"O": {"number": 5.523, "median_distance_angstrom": 1.941}}}, "spectrum": {"note": "Near and below the gap it includes the defect states that so fast a quench leaves.", "photon_energy_ev": [3.9, 4.4, 4.9, 5.4, 5.9, 6.4, 6.9, 7.4, 7.9], "epsilon_2": [0.0, 0.0, 0.014, 0.57, 2.174, 3.794, 4.424, 4.212, 3.75]}, "notes_on_the_results": {"remarks": ["HSE06's highest filled and lowest empty levels at Γ, which may be a defect's, lie 4.76, 4.98, 5.03, 4.89 eV apart in the cells. It puts the six levels on each side of the gap 1.08 eV further apart, on average, than r²SCAN does.", "Tauc's line is fitted to the cells' mean r²SCAN spectrum of independent electrons, raised by that much, where α is 30,000 to 200,000 cm⁻¹. α first reaches 10,000 cm⁻¹ at 5.10 eV and 100,000 cm⁻¹ at 5.55 eV.", "The cells' own indices are 1.911, 1.922, 1.896, 1.926, and those cells' mean density is 5.983 g/cm³."]}, "run_times": ["melt and quench on the learned potential PET-MAD-S 1.6 (with VASP's single points, to correct its pressure), 6 runs (101 to 104 atoms): 5,160 to 9,896 s each on 4 vCPUs (AMD EPYC).", "r²SCAN+rVV10 relaxation in VASP, 6 runs (101 to 104 atoms): 388 to 2,148 s each on 16 vCPUs (AMD EPYC, Intel Xeon).", "r²SCAN response to a field in VASP, 4 runs (101 to 104 atoms): 1,765 to 2,990 s each on 16 vCPUs (AMD EPYC).", "r²SCAN+rVV10 force constants in VASP, 4 runs (101 to 104 atoms): 530 to 1,048 s each on 16 vCPUs (AMD EPYC, Intel Xeon).", "r²SCAN+rVV10 elastic constants in VASP, 6 runs (101 to 104 atoms): 1,096 to 1,418 s each on 16 vCPUs (AMD EPYC, Intel Xeon).", "HSE06 levels in VASP, 4 runs (101 to 104 atoms): 207 to 288 s each on 16 vCPUs (AMD EPYC, Intel Xeon).", "r²SCAN optical spectrum in VASP, 4 runs (101 to 104 atoms): 538 to 1,349 s each on 16 vCPUs (AMD EPYC)."]}